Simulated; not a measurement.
{"formula": "Rb2Ag4S3", "space_group": "C2/m", "property": "band gap under pressure", "method": {"name": "r²SCAN, from cells of slightly less and more volume with the shape and atoms relaxed, at 0 K", "program": "dft", "known_error": "In our tests of r²SCAN on nine mostly stiff crystals without moments, the gap's dE/d ln V was on average 1.0 eV from the measured one and its dE/dP 7 meV per GPa, though a soft crystal's error per GPa can be many times that."}, "notes": ["The remaining notes are on the crystal's structure and ground state.", "r²SCAN puts Cu's and Ag's filled d levels too high, so such a compound's gap is typically 0.6 to 1.1 eV too narrow, and can close."], "caution": "Some of these results are doubtful; see the notes after them.", "structure": {"cell": {"a": 18.093, "b": 4.3, "c": 11.851, "beta": 108.39}, "sites": [["Rb", "4i", 0.1688, 0, 0.3407], ["Rb", "4i", 0.3113, 0, 0.1581], ["Ag", "4i", 0.0841, 0, 0.5833], ["Ag", "4i", 0.0873, 0, 0.0079], ["Ag", "4i", 0.4813, 0, 0.8688], ["Ag", "4i", 0.4882, 0, 0.6258], ["S", "4i", 0.0324, 0, 0.7742], ["S", "4i", 0.347, 0, 0.8929], ["S", "4i", 0.3614, 0, 0.4596]], "relaxed_in": "r²SCAN", "starting_structure": "a calculated one from the Materials Project"}, "values": {"gap_slope_with_pressure_meV_per_GPa": 6.5, "gap_slope_with_log_volume_eV": -0.23, "least_direct_gap_slope_with_log_volume_eV": -0.23, "hydrostatic_bulk_modulus_GPa": 36.1}, "ground_state": {"method": "r²SCAN", "program": "dft", "energy_above_hull_meV_per_atom": 1, "band_gap_eV": 0.44, "magnetic_order": "none"}, "notes_on_the_results": {"notes": ["With 2% less and more volume (steps of 0.02 in ln V), and the shape and atoms relaxed, the pressure changes by +0.77 and −0.68 GPa, which is a bulk modulus of 36.1 GPa. Each 1% of volume changes a by 0.42%, b by 0.24% and c by 0.35%, and the angles too.", "The r²SCAN gap changes by +5 meV when squeezed and by −5 meV when stretched, so dE/d ln V is −0.23 eV and dE/dP is 6.5 meV per GPa.", "The gap stays direct, so the least direct gap has nearly the same slope.", "A slope of under 1 eV in the volume is within the method's error, so even its sign is unsure."]}, "run_times": {"this_property": ["r²SCAN relaxation in a fixed cell, 7 runs (18 atoms, 120 k-points): from 21 s (2 steps) to 35 s (4 steps) on 16 vCPUs (AMD EPYC), summing to 3.1 min.", "r²SCAN single point with band energies, 3 runs (18 atoms, 60 k-points, bands at 40 k-points): 11 to 13 s each on 16 vCPUs (AMD EPYC), summing to 36 s.", "Together these used 60 vCPU-minutes."]}}